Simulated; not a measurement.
{"formula": "LaRuGa4", "space_group": "Cmcm", "property": "optical response and colour of a metal", "method": {"name": "r²SCAN", "program": "dft", "known_error": "In our tests on 21 metals, its reflectance near 633 nm missed the measured one by 4 percentage points in the median, but by 19 to 28 in copper, TiN and AuAl₂, and in an earlier test by 38 in VN."}, "notes": ["The spectrum is that of independent particles, without local fields or spin–orbit coupling. The free electrons' damping isn't calculated, but taken as 0.1 eV. The transitions between bands are smeared by 0.1 eV, and their lifetimes, which would smooth peaks and dips, are left out.", "A reflectance is a flat surface's at normal incidence, and the colour is that of its mirror reflection in daylight. They and ε are means over polarisations. The film is free-standing and has that mean ε, and the sunlight is AM1.5G. The sphere is far smaller than the wavelength, and a value for a range is a mean over photon energy.", "r²SCAN misplaces the f levels of La, so the transitions from or to them are unreliable.", "The lowest plasmon is taken as the first energy at which ε₁ rises through zero with an ε₂ under 2, or under 5 if that zero is sharp. The strongest peak of energy loss can lie far higher. Over 8 eV ε₁ often grazes zero, so the plasmon can be many eV wide, and another zero could have counted. Its energy hasn't been tested against measurement."], "structure": {"cell": {"a": 4.242, "b": 16.325, "c": 6.632}, "sites": [["La", "4c", 0, 0.3851, 0.25], ["Ru", "4c", 0, 0.7244, 0.25], ["Ga", "4a", 0, 0, 0], ["Ga", "4c", 0, 0.5743, 0.25], ["Ga", "8f", 0, 0.1859, 0.0546]], "relaxed_in": "r²SCAN", "starting_structure": "a calculated one from the Alexandria database"}, "values": {"unscreened_plasma_energy_of_free_electrons_eV": 3.89, "least_unscreened_plasma_energy_over_polarisations_eV": 2.66, "polarisation_of_plasmon_and_onset": "along a", "lowest_plasmon_eV": 14.17, "interband_onset_eV": null, "reflectance_percent": {"450 nm": 57, "550 nm": 59, "633 nm": 59, "650 nm": 58}, "permittivity_at_633_nm": {"ε1": -1.7, "ε2": 23}, "interband_ε2": {"0.5 eV": 81, "0.75 eV": 62, "1 eV": 42, "1.25 eV": 32, "1.5 eV": 28, "2 eV": 23, "3 eV": 12, "5 eV": 8.0}, "plasmonic_quality_−ε1/ε2_at_633_nm": 0.07, "colour_CIELAB": {"L*": 81, "a*": -1, "b*": 1, "C*": 2}, "sunlight_absorbed_by_an_opaque_piece_percent": 37, "daylight_through_a_10_nm_film_percent": 19, "width_of_hyperbolic_range_eV": 0.0, "absorption_of_a_small_sphere_in_water_um2_per_um3": {"400 to 700 nm": 15, "700 to 1350 nm": 4.5}, "mean_interband_ε2_from_800_to_2500_nm": 46}, "ground_state": {"method": "r²SCAN", "program": "dft", "energy_above_hull_meV_per_atom": 105, "magnetic_order": "none"}, "notes_on_the_results": {"notes": ["The free electrons' plasma energy is 3.89 eV (5.2 along a, 2.7 along b and 3.4 along c). The plasmon is given for light polarised along a, where the crystal conducts best. With the transitions between bands, the lowest plasmon lies at 14.17 eV, where that polarisation's ε₁ rises through zero and ε₂, with the free electrons' part, is 0.57.", "For light polarised along a, the ε₂ of the transitions between bands is already over 1 at 0.3 eV, the lowest energy that is looked at, so no onset is given. A clear window, in which it stays under 1 just above the plasmon, is looked for only where the plasmon lies under 5 eV.", "At 633 nm, by axis, ε is −9.1 + 21i along a, 6.4 + 27i along b and −2.2 + 22i along c. Depending on the polarisation, it reflects 64% along a, 55% along b and 57% along c, a contrast of 9 points.", "The absorption of a small sphere of it in water has no strong, clear peak between 0.5 and 5 eV, but rises to 62 μm² per μm³ by 5 eV. The sphere's plasmon needs ε₁ near −3.5 and a small ε₂.", "From 1.26 eV to 2.18 eV, ε₁ is negative for one polarisation and positive for another, and that is the widest of several such stretches. But to count as hyperbolic it has to be larger in size than ε₂ in both, and no such range is 0.05 eV wide. Within that stretch it comes nearest at 1.92 eV, where ε is −8.9 + 22i along a, 6.1 + 26i along b and −2.2 + 22i along c.", "The remaining notes are on the crystal's structure and ground state.", "Another structure of this formula, one from Alexandria in space group Pmma, lies 56 meV per atom below the crystal."]}, "run_times": {"this_property": ["r²SCAN single point with independent-particle optics (12 atoms, 320 k-points, 80-point k-mesh for the optics, 182 bands, k·p interpolation between the k-points): 3.9 min on 4 vCPUs (Intel Xeon)."]}}